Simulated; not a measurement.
{"formula": "PtAlIrO6", "space_group": "P-31c", "property": "Mössbauer parameters", "of": {"nucleus": "193Ir"}, "method": {"name": "r²SCAN", "program": "dft", "known_error": "These runs use the DFT code's usual PAW data, as the ground state did."}, "notes": ["The hyperfine field rests on the calculated magnetic order, leaves out its orbital and dipolar parts, which can be as large, and isn't given as a value. It has hardly been tested at this nucleus, and may be several times off.", "Spin–orbit coupling is left out, which can move the gradients at and beside Pt and Ir. In our tests it moved some heavy elements' by next to nothing, and Bi's in Bi₂Se₃ by over half.", "The gradients are those of the magnetic state, whose order, uneven filling of the orbitals or slight distortion can give a site a gradient or an asymmetry that the structure's symmetry forbids.", "The gradient at Ir depends on how its open d shell is filled, which spin–orbit coupling, left out here, can change. In our tests on four salts of Fe with nearly degenerate d orbitals, the splittings were mostly 1.6 to 3 times too large.", "The remaining notes are on the crystal's structure and ground state.", "Without a U, r²SCAN can turn an insulating oxide or halide with moments into a metal.", "The magnetic orders were compared without spin–orbit coupling, which is strong on Ir, and can change which is lowest.", "r²SCAN can give a metal moments that are too large, or that the real one lacks, and can choose the wrong order."], "caution": "The crystal's structure or ground state is in some doubt; see the notes after the results.", "structure": {"cell": {"a": 4.941, "c": 8.453}, "sites": [["Pt", "2b", 0, 0, 0], ["Al", "2c", "1/3", "2/3", 0.25], ["Ir", "2d", "2/3", "1/3", 0.25], ["O", "12i", 0.0119, 0.3519, 0.1283]], "relaxed_in": "r²SCAN", "starting_structure": "a calculated one from the Alexandria database"}, "values": {"sites": {"Ir": {"isomer_shift_mm_per_s": -0.21, "quadrupole_splitting_mm_per_s": 2.61, "Vzz_1e21_V_per_m2": 16.9, "asymmetry": 0, "Vzz_axis": "along c", "contact_hyperfine_field_T": null}}}, "ground_state": {"method": "r²SCAN", "program": "dft", "energy_above_hull_meV_per_atom": 84, "magnetic_order": "ferromagnetic"}, "notes_on_the_results": {"notes": ["The parameters are for atoms at rest. Velocities are for the γ ray of 73 keV. The splitting has the sign of eQVzz, for the ground level's tabulated quadrupole moment Q of +751 mb (Stone, IAEA, INDC(NDS)-0833, 2021).", "At Ir the calculation gives a contact hyperfine field of −43.4 T, counted as positive along the crystal's net spin moment.", "By Löwdin's projections in the DFT code, Ir's d orbitals hold 6.84 electrons, and dxy + dx²−y² − (dxz + dyz)/2 − dz² is +0.09, with z along the axis of Vzz. These counts move charge from anions to cations, so they compare only between sites with like neighbours, and to about 0.03 electron. A positive imbalance makes Vzz more positive, but uneven p orbitals, which aren't counted, often outweigh it.", "The isomer shift is against Ir metal, from the density at the nucleus by a straight line that is fitted to the measured shifts of 7 sites. So few sites make the known error itself unsure, and five of them are complex ions, which we calculated in salts of our own choice.", "The remaining notes are on the crystal's structure and ground state.", "The Ir ions lie on a symmetry axis and, by a rough count from the net moment, may have their d level partly filled. Uniform strains that split it led to no clearly lower state, but no run started from a Jahn–Teller distortion that alternates from ion to ion. So r²SCAN could have missed a gap that needs such a distortion, or an order of the orbitals or charges.", "Spin–orbit coupling takes the ground state's density of states at the Fermi level from 0.33 to 0.26 per eV per atom."]}, "run_times": {"this_property": ["r²SCAN single point with electric field gradients (18 atoms, 1,296 k-points, spin-polarised): 37 s on 16 vCPUs (Intel Xeon).", "r²SCAN single point with electric field gradients on a coarser k-mesh as a check (18 atoms, 600 k-points, spin-polarised): 2.4 min on 4 vCPUs (Intel Xeon).", "r²SCAN single point (18 atoms, 600 k-points, spin-polarised): 27 s on 16 vCPUs (AMD EPYC).", "Together these used 26 vCPU-minutes."]}}